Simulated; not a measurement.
{"formula": "BaO", "space_group": "Fm-3m", "property": "an insulator's onset of absorption, refractive index and limiting solar efficiency", "method": {"name": "an absorption spectrum, starting from the crystal as relaxed in r²SCAN", "program": "dft", "settings": {"gap": "G0W0", "wavelength": 589, "thickness": 500}, "run_in": "r²SCAN", "by_quantity": ["optical gap: r²SCAN with independent particles and G₀W₀'s gap, where absorption reaches 1 per μm", "band gap: G₀W₀ from r²SCAN", "birefringence: r²SCAN with independent particles and G₀W₀'s gap, at 589 nm; in size", "birefringence: r²SCAN with independent particles and G₀W₀'s gap, at long wavelengths; in size", "electronic permittivity: r²SCAN with independent particles and G₀W₀'s gap", "refractive index: r²SCAN with independent particles and G₀W₀'s gap, at 589 nm", "refractive index: r²SCAN with independent particles and G₀W₀'s gap, at long wavelengths"], "in_general": "Direct transitions are summed as independent particles, usually on r²SCAN's bands, and all are moved by one shift, to the chosen method's least direct gap. Excitons, local fields, phonons and spin–orbit coupling are left out. Abbe numbers are typically a quarter too high, and absorption near the edge is often only half the measured. The DFT code gives the shifted dielectric function and the gap's transitions, from few k-points, since it interpolates by k·p theory. Our own scripts work out the absorption, indices, Kane energy and a film's limiting efficiency under NREL's ASTM G173 spectrum.", "caveats": ["A shift to G₀W₀'s gap, with no excitons to draw the absorption back down, tends to make the index and its dispersion too low, most where the gap is wide."]}, "notes": ["A shift to G₀W₀'s gap, with no excitons to draw the absorption back down, tends to make the index and its dispersion too low, most where the gap is wide. Our tests of the index and the Abbe number were with HSE06's gap."], "values": {"photon_energy_at_which_absorption_reaches_1_per_μm_in_eV": 4.08, "height_of_the_onset_of_absorption_above_the_band_gap_in_eV": 0.24, "Kane_energy_of_the_transition_across_the_least_direct_gap_in_eV": 0.0, "spread_of_the_onset_of_absorption_between_polarisations_in_eV": 0, "absorption_coefficient_at_589_nm_in_per_μm": 0, "limiting_solar_efficiency_of_a_film_500_nm_thick_in_%": 0.0, "refractive_index_at_589_nm": 1.92, "refractive_index_at_589_nm_if_that_lies_below_the_direct_gap": 1.92, "long-wave_refractive_index_by_independent_particles": 1.88, "electronic_permittivity_by_independent_particles": 3.55, "birefringence_at_589_nm": 0, "birefringence_at_589_nm_if_that_lies_below_the_direct_gap": 0, "long-wave_birefringence_by_independent_particles": 0, "Abbe_number": 33.4, "band_gap_by_G₀W₀_to_which_the_spectrum_is_moved_in_eV": 3.84}, "structure": {"cell": {"a": 5.544}, "sites": [["Ba", "4a", 0, 0, 0], ["O", "4b", 0.5, 0.5, 0.5]], "relaxed_in": "r²SCAN", "starting_structure": "a measured one from the Crystallography Open Database"}, "notes_on_the_results": {"notes": ["Optical spectrum by independent particles, in the DFT code with r²SCAN, without excitons, local fields, phonons or spin–orbit coupling. Every transition is moved up by 1.47 eV, which makes the least direct gap the same as in G₀W₀ from r²SCAN, 3.84 eV. That is also its band gap.", "The transition across r²SCAN's least direct gap, at X, is forbidden or nearly so: its Kane energy 2|p|²/m is under 0.01 eV. No transition at that point up to 3.0 eV higher has a mean Kane energy of 1 eV.", "Averaged over polarisations, absorption reaches 1 per μm (10⁴ cm⁻¹) at 4.08 eV, which is 0.24 eV above the band gap of 3.84 eV, and 10 per μm at 5.22 eV. At 589 nm (2.10 eV) there is none.", "Up to 11 eV, the mean ε₂ has peaks of 4.7 at 8.5 eV and 6.6 at 9.7 eV.", "With the ions held, the mean permittivity is 3.55 in the static limit, for a long-wave index of 1.88. At 589 nm the refractive index is 1.92. The index rises by 0.0275 from 656 to 486 nm, for an Abbe number of 33.4.", "So wide a gap takes little sunlight: a film 500 nm thick would have a limiting efficiency of 0.0%."]}, "run_times": {"this_calculation": ["G₀W₀@r²SCAN quasiparticle energies with their ground state, 6 runs (2 atoms): from 2 s (2×2×2 k-mesh, 105 bands, 100 eV screening cutoff) to 92 s (2×2×2 k-mesh, 1,430 bands, 600 eV screening cutoff) on 4 vCPUs (Intel Xeon), summing to 2.5 min.", "r²SCAN single point with band energies (2 atoms, 6×6×6 k-mesh, bands at 9 k-points): 1 s on 4 vCPUs (Intel Xeon).", "r²SCAN single point with independent-particle optics, 2 runs (2 atoms, 7×7×7 k-mesh): 2 s (1 k-point for the optics, 10 empty bands) and 6 s (14 empty bands) on 4 vCPUs (Intel Xeon).", "Together these used 10 vCPU-minutes."]}}